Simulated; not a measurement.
{"formula": "Sr3CaPd", "space_group": "C2/m", "property": "electric field gradients and quadrupole couplings", "method": {"name": "r²SCAN", "program": "our DFT code", "known_error": "In our tests on 74 crystals, 83 quadrupole couplings of various elements lay typically 10% from the measured ones, and within 25% four times in five, though small ones can be far off."}, "notes": ["The gradients are for atoms at rest. Vzz is the tensor's principal value of largest size. A coupling is the size of eQVzz/h, for the isotope's tabulated quadrupole moment Q (Stone, IAEA, INDC(NDS)-0833, 2021). A site's number counts its element's sites in the structure's order.", "The gradient at Pd is what is left of large parts that cancel. In our repeats of gradients over 0.3 × 10²¹ V/m² that passed our other checks, our DFT code's and VASP's sizes differed by over a quarter at 3 of 36 sites of Pd and 12 of 55 of Pt."], "caution": "Some of these results are doubtful; see the notes after them.", "values": {"sites": {"Sr1": {"Vzz_1e21_V_per_m2": -7.05, "asymmetry": 0.05, "isotope": "87Sr", "quadrupole_coupling_size_MHz": 52.0, "highest_NQR_line_MHz": 8.67}, "Sr2": {"Vzz_1e21_V_per_m2": -0.89, "asymmetry": 0.01, "isotope": "87Sr", "quadrupole_coupling_size_MHz": 6.55, "highest_NQR_line_MHz": 1.09}, "Sr3": {"Vzz_1e21_V_per_m2": 3.23, "asymmetry": 0.49, "isotope": "87Sr", "quadrupole_coupling_size_MHz": 23.8, "highest_NQR_line_MHz": 3.89}, "Sr4": {"Vzz_1e21_V_per_m2": -3.33, "asymmetry": 0.04, "isotope": "87Sr", "quadrupole_coupling_size_MHz": 24.6, "highest_NQR_line_MHz": 4.1}, "Ca": {"Vzz_1e21_V_per_m2": -3.85, "asymmetry": 0.08, "Vzz_axis": "towards a neighbouring Pd", "isotope": "43Ca", "quadrupole_coupling_size_MHz": 3.8, "highest_NQR_line_MHz": 0.813}, "Pd": {"Vzz_1e21_V_per_m2": -0.87, "asymmetry": 0.59, "isotope": "105Pd", "quadrupole_coupling_size_MHz": 13.9, "highest_NQR_line_MHz": 3.93}}}, "structure": {"cell": {"a": 14.765, "b": 8.456, "c": 7.374, "beta": 109.84}, "sites": [["Sr", "2a", 0, 0, 0], ["Sr", "2b", 0, 0.5, 0], ["Sr", "4h", 0, 0.2396, 0.5], ["Sr", "4i", 0.2507, 0, 0.5051], ["Ca", "4e", 0.25, 0.25, 0], ["Pd", "4i", 0.1355, 0, 0.7696]], "relaxed_in": "r²SCAN", "starting_structure": "a calculated one from the Open Quantum Materials Database"}, "ground_state": {"method": "r²SCAN", "program": "our DFT code", "energy_above_hull_meV_per_atom": 29, "magnetic_order": "none"}, "notes_on_the_results": {"notes": ["Among the atoms of Ca, Vzz lies along 2 different directions.", "At Sr1, Sr2, Sr3, Sr4 and Pd, a coarser mesh of k-points may change the gradient by up to a quarter, or by 0.04 × 10²¹ V/m² where it is small."]}, "run_times": {"this_property": ["Our DFT code, r²SCAN single point with electric field gradients, 2 runs (10 atoms): 13 s (480 k-points) and 57 s (1,000 k-points) on 16 vCPUs."]}}